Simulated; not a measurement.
{"formula": "AuCrSnSe3", "space_group": "Cmcm", "property": "Bader charges", "method": {"name": "r²SCAN, with Bader's analysis of the density", "program": "our DFT code", "known_error": "In our tests on over 100 crystals, our DFT code's and VASP's mean charges of an element differed by 0.01 e in the median, and by about 0.3 e at most, in perchlorates, where our DFT code's match a calculation with all the electrons."}, "notes": ["Sites are numbered by element in the order of the structure's list, and are given only where an element's atoms differ by 0.05 e or more.", "A Bader charge is not an oxidation state: in a salt it's usually smaller, and in an alloy it also counts how the atoms share the space.", "Our own script averages the atoms' charges, and gives any maximum of the density on a bond between two like atoms of a non-metal or metalloid to those atoms.", "Electrons between the atoms, as in an electride, count as an atom's unless the density has a maximum there.", "The values leave out spin–orbit coupling.", "The remaining notes are on the crystal's structure and ground state.", "Without a U, r²SCAN can turn an insulating sulfide or selenide with moments into a metal, as r²SCAN did GaV₄S₈ in our tests, though most such metals had no gap in HSE06 either.", "r²SCAN can give a metal moments that are too large, or that the real one lacks, and can choose the wrong order."], "structure": {"cell": {"a": 3.833, "b": 14.097, "c": 10.311}, "sites": [["Au", "4c", 0, 0.3368, 0.25], ["Cr", "4a", 0, 0, 0], ["Sn", "4c", 0, 0.6854, 0.25], ["Se", "4c", 0, 0.0432, 0.25], ["Se", "8f", 0, 0.3795, 0.0185]], "relaxed_in": "r²SCAN", "starting_structure": "a calculated one from the Open Quantum Materials Database"}, "values": {"mean_charges_e": {"Au": -0.13, "Cr": 1.26, "Sn": 1.03, "Se": -0.72}, "charges_of_unlike_sites_e": {"Se1": -0.8, "Se2": -0.68}, "mean_basin_volumes_Å3": {"Au": 24.9, "Cr": 11.4, "Sn": 21.2, "Se": 27.3}}, "ground_state": {"method": "r²SCAN", "program": "our DFT code", "energy_above_hull_meV_per_atom": 43, "magnetic_order": "ferromagnetic"}, "run_times": {"this_property": ["Our DFT code, r²SCAN single point with Bader charges (12 atoms, 432 k-points, spin-polarised): 51 s on 16 vCPUs (AMD EPYC)."]}}